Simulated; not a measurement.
{"formula": "Mn3Pd20P6", "space_group": "Fm-3m", "property": "phonon spectrum", "method": {"name": "harmonic phonons by finite displacements in r²SCAN", "program": "The DFT code for the forces and phonopy 4.13 for the interpolation, with our own scripts for the force constants and sums", "known_error": "In our tests on crystals that r²SCAN makes magnetic metals, the highest optical frequency at Γ, without any longitudinal shift, was typically 4% from the measured one and at worst 19% (12 crystals), but it gave a stable ferromagnet (hcp Co) a large imaginary mode in two programs."}, "notes": ["The force constants are from frozen waves at 3 distinct wavevectors, on a superlattice that is at least 16 Å across.", "Its magnetic state has less symmetry than its space group, as has any distortion that comes with it, which can split modes, and where it makes two kinds of one named point, the softer is listed.", "The electrons are smeared by 0.15 eV, which weakens any anomaly that comes from the Fermi surface.", "The sums over the modes are given whether or not the crystal survives to each temperature, and leave out anharmonicity, thermal expansion, the electrons' part and the spins' part.", "The forces are those of its calculated ferrimagnetic order at 0 K.", "The k-points can move a metal's low modes far: in our tests a denser mesh raised one by half in one metal, and made a large imaginary one real in another.", "An instability that the Fermi surface causes between the calculated wavevectors could be missed, as could a weak one to a uniform strain.", "The Debye temperature is that of a Debye spectrum with the same mean frequency, and can lie far from the usual one, which rests on the sound waves.", "The dispersion's lines are in the reciprocal axes of the conventional cell, and run from Γ up to the wave that doubles the primitive cell. A point with * is interpolated, which is least sure for the lowest branches, and can make a real mode imaginary.", "The remaining notes are on the crystal's structure and ground state.", "r²SCAN can give a metal moments that are too large, or that the real one lacks, and can choose the wrong order."], "caution": "The crystal's structure or ground state is in some doubt; see the notes after the results.", "structure": {"cell": {"a": 11.998}, "sites": [["Mn", "4a", 0, 0, 0], ["Mn", "8c", 0.25, 0.25, 0.25], ["Pd", "32f", 0.3819, 0.3819, 0.3819], ["Pd", "48h", 0, 0.1713, 0.1713], ["P", "24e", 0.2649, 0, 0]], "relaxed_in": "r²SCAN", "starting_structure": "a calculated one from the Materials Project"}, "values": {"has_imaginary_modes": false, "highest_frequency_cm-1": 390, "optical_frequencies_at_gamma_cm-1": [32, 32, 32, 56, 56, 67, 67, 67, 71, 71, 71, 81, 81, 81, 96, 102, 102, 102, 104, 104, 104, 109, 109, 109, 109, 109, 113, 113, 113, 116, 116, 118, 118, 118, 126, 128, 128, 128, 128, 129, 129, 129, 142, 142, 142, 146, 150, 150, 150, 160, 160, 160, 168, 168, 168, 173, 173, 174, 174, 174, 182, 182, 182, 190, 190, 197, 280, 280, 286, 286, 286, 317, 317, 317, 331, 337, 337, 337, 362, 362, 362, 390, 390, 390], "frequencies_at_zone_boundary_cm-1": {"X": [31, 42, 42, 43, 43, 54, 55, 55, 56, 61, 61, 67, 74, 74, 74, 86, 96, 96, 98, 100, 100, 102, 103, 112, 112, 112, 113, 114, 114, 114, 114, 116, 124, 124, 125, 127, 127, 128, 131, 131, 131, 132, 136, 136, 136, 137, 137, 137, 147, 147, 147, 149, 156, 159, 160, 160, 160, 160, 166, 167, 167, 178, 183, 186, 186, 186, 188, 191, 199, 273, 289, 290, 290, 293, 318, 324, 334, 334, 337, 346, 346, 354, 354, 359, 359, 363, 385], "L": [36, 36, 38, 39, 39, 53, 53, 58, 58, 65, 65, 70, 72, 75, 78, 78, 82, 95, 101, 101, 104, 104, 106, 110, 110, 111, 112, 114, 114, 117, 117, 120, 121, 121, 121, 125, 125, 125, 126, 128, 129, 129, 131, 131, 135, 135, 138, 138, 150, 150, 150, 153, 157, 157, 159, 159, 160, 163, 163, 177, 177, 179, 179, 186, 186, 187, 189, 189, 192, 282, 282, 283, 283, 303, 323, 323, 330, 330, 333, 337, 337, 360, 360, 364, 370, 370, 387]}, "dispersion_cm-1": {"(ζ, 0, 0)": {"ζ = 0": [0, 0, 0, 32, 32, 32, 56, 56, 67, 67, 67, 71, 71, 71, 81, 81, 81, 96, 102, 102, 102, 104, 104, 104, 109, 109, 109, 109, 109, 113, 113, 113, 116, 116, 118, 118, 118, 126, 128, 128, 128, 128, 129, 129, 129, 142, 142, 142, 146, 150, 150, 150, 160, 160, 160, 168, 168, 168, 173, 173, 174, 174, 174, 182, 182, 182, 190, 190, 197, 280, 280, 286, 286, 286, 317, 317, 317, 331, 337, 337, 337, 362, 362, 362, 390, 390, 390], "ζ = 1/2*": [26, 26, 33, 37, 37, 54, 55, 60, 60, 60, 69, 70, 70, 75, 76, 76, 84, 94, 101, 101, 101, 104, 108, 109, 109, 111, 112, 113, 113, 113, 117, 118, 118, 118, 121, 121, 121, 126, 126, 128, 128, 130, 133, 135, 135, 137, 139, 139, 143, 149, 149, 157, 157, 159, 160, 160, 164, 164, 172, 172, 173, 180, 181, 182, 183, 184, 184, 195, 195, 277, 284, 288, 288, 289, 318, 324, 324, 328, 337, 341, 341, 356, 356, 362, 380, 380, 388], "ζ = 1": [31, 42, 42, 43, 43, 54, 55, 55, 56, 61, 61, 67, 74, 74, 74, 86, 96, 96, 98, 100, 100, 102, 103, 112, 112, 112, 113, 114, 114, 114, 114, 116, 124, 124, 125, 127, 127, 128, 131, 131, 131, 132, 136, 136, 136, 137, 137, 137, 147, 147, 147, 149, 156, 159, 160, 160, 160, 160, 166, 167, 167, 178, 183, 186, 186, 186, 188, 191, 199, 273, 289, 290, 290, 293, 318, 324, 334, 334, 337, 346, 346, 354, 354, 359, 359, 363, 385]}, "(ζ, ζ, 0)": {"ζ = 0": [0, 0, 0, 32, 32, 32, 56, 56, 67, 67, 67, 71, 71, 71, 81, 81, 81, 96, 102, 102, 102, 104, 104, 104, 109, 109, 109, 109, 109, 113, 113, 113, 116, 116, 118, 118, 118, 126, 128, 128, 128, 128, 129, 129, 129, 142, 142, 142, 146, 150, 150, 150, 160, 160, 160, 168, 168, 168, 173, 173, 174, 174, 174, 182, 182, 182, 190, 190, 197, 280, 280, 286, 286, 286, 317, 317, 317, 331, 337, 337, 337, 362, 362, 362, 390, 390, 390], "ζ = 1/2*": [35, 36, 38, 39, 41, 53, 54, 58, 61, 64, 64, 67, 68, 71, 81, 82, 86, 90, 101, 102, 103, 103, 105, 108, 111, 112, 113, 113, 117, 117, 118, 118, 118, 120, 121, 123, 124, 125, 127, 129, 130, 132, 132, 132, 136, 137, 137, 137, 147, 147, 150, 156, 157, 159, 159, 160, 161, 162, 165, 170, 176, 180, 183, 184, 185, 185, 189, 192, 193, 278, 280, 285, 290, 299, 322, 324, 326, 326, 335, 343, 346, 352, 354, 362, 371, 379, 383], "ζ = 1": [31, 42, 42, 43, 43, 54, 55, 55, 56, 61, 61, 67, 74, 74, 74, 86, 96, 96, 98, 100, 100, 102, 103, 112, 112, 112, 113, 114, 114, 114, 114, 116, 124, 124, 125, 127, 127, 128, 131, 131, 131, 132, 136, 136, 136, 137, 137, 137, 147, 147, 147, 149, 156, 159, 160, 160, 160, 160, 166, 167, 167, 178, 183, 186, 186, 186, 188, 191, 199, 273, 289, 290, 290, 293, 318, 324, 334, 334, 337, 346, 346, 354, 354, 359, 359, 363, 385]}, "(ζ, ζ, ζ)": {"ζ = 0": [0, 0, 0, 32, 32, 32, 56, 56, 67, 67, 67, 71, 71, 71, 81, 81, 81, 96, 102, 102, 102, 104, 104, 104, 109, 109, 109, 109, 109, 113, 113, 113, 116, 116, 118, 118, 118, 126, 128, 128, 128, 128, 129, 129, 129, 142, 142, 142, 146, 150, 150, 150, 160, 160, 160, 168, 168, 168, 173, 173, 174, 174, 174, 182, 182, 182, 190, 190, 197, 280, 280, 286, 286, 286, 317, 317, 317, 331, 337, 337, 337, 362, 362, 362, 390, 390, 390], "ζ = 1/4*": [25, 25, 35, 35, 35, 52, 54, 54, 63, 63, 68, 69, 69, 76, 77, 79, 79, 94, 101, 101, 103, 104, 104, 109, 111, 111, 113, 113, 114, 115, 115, 115, 116, 116, 120, 122, 122, 122, 125, 126, 126, 130, 131, 134, 134, 137, 140, 140, 144, 150, 150, 156, 159, 159, 160, 162, 162, 165, 169, 175, 175, 178, 178, 183, 183, 184, 190, 190, 195, 280, 280, 285, 285, 294, 320, 321, 321, 328, 335, 340, 340, 358, 358, 363, 383, 383, 389], "ζ = 1/2": [36, 36, 38, 39, 39, 53, 53, 58, 58, 65, 65, 70, 72, 75, 78, 78, 82, 95, 101, 101, 104, 104, 106, 110, 110, 111, 112, 114, 114, 117, 117, 120, 121, 121, 121, 125, 125, 125, 126, 128, 129, 129, 131, 131, 135, 135, 138, 138, 150, 150, 150, 153, 157, 157, 159, 159, 160, 163, 163, 177, 177, 179, 179, 186, 186, 187, 189, 189, 192, 282, 282, 283, 283, 303, 323, 323, 330, 330, 333, 337, 337, 360, 360, 364, 370, 370, 387]}}, "density_of_states": {"bin_width_cm-1": 20, "percent_of_modes": [0, 4, 6, 7, 4, 18, 16, 9, 7, 8, 0, 0, 0, 1, 4, 1, 5, 5, 3, 1]}, "mean_frequency_cm-1": 163, "mean_frequency_by_element_cm-1": {"Mn": 114, "Pd": 128, "P": 306}, "debye_temperature_of_the_mean_frequency_K": 313, "widest_gap_cm-1": 74, "branch_groups": [{"branches": 69, "range_cm-1": [0, 199], "kinetic_energy_percent": {"Pd": 84, "Mn": 13}}, {"branches": 5, "range_cm-1": [273, 303], "kinetic_energy_percent": {"P": 79, "Pd": 20}}, {"branches": 13, "range_cm-1": [317, 390], "kinetic_energy_percent": {"P": 89, "Pd": 10}}], "zero_point_energy_meV_per_atom": 30.4, "vibrational_free_energy_meV_per_atom": {"50 K": 30, "100 K": 25, "200 K": 3, "298 K": -29, "600 K": -171, "1000 K": -418}, "vibrational_entropy_J_per_K_mol_atoms": {"50 K": 4.8, "100 K": 13.5, "200 K": 26.9, "298 K": 36.0, "600 K": 52.8, "1000 K": 65.4}, "isochoric_heat_capacity_J_per_K_mol_atoms": {"50 K": 8.7, "100 K": 16.4, "200 K": 21.8, "298 K": 23.4, "600 K": 24.5, "1000 K": 24.8}, "isochoric_specific_heat_at_298_K_J_per_g_K": 0.273, "mean_on_site_force_constant_N_per_m": {"Mn": 46, "Pd": 124, "P": 181}, "rms_displacement_along_one_axis_at_298_K_Å": {"Mn": 0.121, "Pd": 0.099, "P": 0.079}, "rms_displacement_along_one_axis_at_0_K_Å": {"Mn": 0.055, "Pd": 0.04, "P": 0.046}}, "ground_state": {"method": "r²SCAN", "program": "dft", "energy_above_hull_meV_per_atom": 2, "magnetic_order": "ferrimagnetic", "kind_of_order_is_decided_in_this_method": false}, "notes_on_the_results": {"notes": ["The zone's boundary is listed only where a wave doubles the cell. The softest mode there has 97% of its kinetic energy on Pd, and moves the atoms mostly across the wavevector. Pd moves furthest.", "The remaining notes are on the crystal's structure and ground state.", "The magnetic order is undecided, since the lowest states are too close to rank with confidence."]}, "run_times": {"this_property": ["r²SCAN single point, 44 runs (spin-polarised): from 70 s (29 atoms, 6×6×6 k-mesh) to 21 min (58 atoms, 108 k-points) on 16 vCPUs, summing to 8.8 h.", "phonopy, phonon spectrum and thermal properties from given force constants (29 atoms): 3 s on 4 vCPUs (AMD EPYC).", "phonopy, phonon density of states from given force constants (29 atoms): 3 s on 4 vCPUs (AMD EPYC).", "phonopy, phonon dispersion from given force constants (29 atoms): 2 s on 4 vCPUs (AMD EPYC).", "Together these used 141 vCPU-hours."]}}